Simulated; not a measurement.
{"formula": "LaGd3V4O16", "space_group": "C222", "property": "Mössbauer parameters", "of": {"nucleus": "155Gd"}, "method": {"name": "r²SCAN", "program": "dft", "known_error": "In our tests its isomer shifts missed 17 measured ones by 0.02 mm/s on average, of a range of 0.7."}, "notes": ["The parameters are for atoms at rest. Velocities are for the γ ray of 86.5 keV. The coupling is eQVzz, for the ground level's tabulated quadrupole moment Q of +1270 mb (Stone, IAEA, INDC(NDS)-0833, 2021). A site's number counts its element's sites in the structure's order.", "The isomer shift is against a source in SmPd₃, from the density at the nucleus by a straight line that is fitted to the measured shifts of 17 sites. Thirteen of those sites are in closely related silicides, and none is in an oxide. In our tests on three metals, Vzz was 0.4 to 1.6 times the measured one.", "Spin–orbit coupling is left out, which can move the gradients at and beside Gd. In our tests it moved some heavy elements' by next to nothing, and Bi's in Bi₂Se₃ by over half.", "The gradients are those of the magnetic state, whose order, uneven filling of the orbitals or slight distortion can give a site a gradient or an asymmetry that the structure's symmetry forbids.", "The remaining notes are on the crystal's structure and ground state.", "In a wide-gap oxide of Ti, V, Nb, Ta, Mo or W, the gap in r²SCAN is typically 0 to 15% below the measured edge of absorption, by our tests.", "r²SCAN can choose the wrong magnetic order, or give one to a crystal that really has none."], "caution": "The crystal's structure or ground state is in some doubt; see the notes after the results.", "structure": {"cell": {"a": 6.395, "b": 10.269, "c": 10.31}, "sites": [["La", "2a", 0, 0, 0], ["Gd", "2c", 0.5, 0, 0.5], ["Gd", "4k", 0.25, 0.25, 0.2538], ["V", "2b", 0, 0.5, 0], ["V", "2d", 0, 0, 0.5], ["V", "4k", 0.25, 0.25, 0.7427], ["O", "8l", 0.0771, 0.1618, 0.8329], ["O", "8l", 0.0783, 0.3416, 0.654], ["O", "8l", 0.1658, 0.4076, 0.0919], ["O", "8l", 0.1705, 0.0907, 0.4095]], "relaxed_in": "r²SCAN", "starting_structure": "a guess, made by putting other elements into another crystal's structure, and relaxing or resizing it with learned potentials"}, "values": {"sites": {"Gd1": {"isomer_shift_mm_per_s": 0.59, "quadrupole_coupling_mm_per_s": 4.1, "Vzz_1e21_V_per_m2": 9.31, "asymmetry": 0.3, "Vzz_axis": "along a"}, "Gd2": {"isomer_shift_mm_per_s": 0.62, "quadrupole_coupling_mm_per_s": 2.03, "Vzz_1e21_V_per_m2": 4.61, "asymmetry": 0.12, "Vzz_axis": "at 87° to its shortest bond (to O)"}}, "mean_isomer_shift_mm_per_s": 0.61}, "ground_state": {"method": "r²SCAN", "program": "dft", "energy_above_hull_meV_per_atom": 5, "magnetic_order": "ferrimagnetic", "kind_of_order_is_decided_in_this_method": false}, "notes_on_the_results": {"notes": ["No hyperfine field is given, since in our tests at Eu and Gd its contact part was 3 to 8 times the whole measured field.", "The remaining notes are on the crystal's structure and ground state.", "The magnetic order is undecided, since the lowest states are too close to rank with confidence."]}, "run_times": {"this_property": ["r²SCAN single point with electric field gradients (24 atoms, 120 k-points, spin-polarised): 81 s on 16 vCPUs (Intel Xeon)."]}}